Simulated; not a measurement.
{"formula": "La2AgGaS5", "space_group": "Cmc2_1", "property": "electric field gradients and quadrupole couplings", "method": {"name": "r²SCAN", "program": "dft", "known_error": "In our tests on 74 crystals, 83 quadrupole couplings of various elements lay typically 10% from the measured ones, and within 25% four times in five, though small ones can be far off."}, "notes": ["The gradients are for atoms at rest. Vzz is the tensor's principal value of largest size. A coupling is the size of eQVzz/h, for the isotope's tabulated quadrupole moment Q (Stone, IAEA, INDC(NDS)-0833, 2021). A site's number counts its element's sites in the structure's order.", "The remaining notes are on the crystal's structure and ground state.", "r²SCAN puts Cu's and Ag's filled d levels too high, so such a compound's gap is typically 0.6 to 1.1 eV too narrow, and can close."], "caution": "Some of these results are doubtful; see the notes after them.", "values": {"sites": {"Ag": {"Vzz_1e21_V_per_m2": 2.29, "asymmetry": 0.55}, "La1": {"Vzz_1e21_V_per_m2": 4.45, "asymmetry": 0.14, "isotope": "139La", "quadrupole_coupling_size_MHz": 22.2, "highest_NQR_line_MHz": 4.74}, "La2": {"Vzz_1e21_V_per_m2": 10.5, "asymmetry": 0.82, "isotope": "139La", "quadrupole_coupling_size_MHz": 52.4, "highest_NQR_line_MHz": 10.4}, "Ga": {"Vzz_1e21_V_per_m2": -1.19, "asymmetry": 0.41, "Vzz_axis": "towards a neighbouring S", "isotope": "69Ga", "quadrupole_coupling_size_MHz": 4.9, "highest_NQR_line_MHz": 2.52}, "S1": {"Vzz_1e21_V_per_m2": 11.1, "asymmetry": 0.88, "isotope": "33S", "quadrupole_coupling_size_MHz": 18.6, "highest_NQR_line_MHz": 10.4}, "S2": {"Vzz_1e21_V_per_m2": -2.79, "asymmetry": 0.14, "isotope": "33S", "quadrupole_coupling_size_MHz": 4.69, "highest_NQR_line_MHz": 2.35}, "S3": {"Vzz_1e21_V_per_m2": 7.1, "asymmetry": 0.06, "isotope": "33S", "quadrupole_coupling_size_MHz": 11.9, "highest_NQR_line_MHz": 5.96}, "S4": {"Vzz_1e21_V_per_m2": 1.38, "asymmetry": 0.61, "isotope": "33S", "quadrupole_coupling_size_MHz": 2.31, "highest_NQR_line_MHz": 1.23}, "S5": {"Vzz_1e21_V_per_m2": 5.66, "asymmetry": 0.05, "isotope": "33S", "quadrupole_coupling_size_MHz": 9.49, "highest_NQR_line_MHz": 4.75}}}, "structure": {"cell": {"a": 3.954, "b": 17.635, "c": 11.471}, "sites": [["Ag", "4a", 0, 0.2261, 0], ["La", "4a", 0, 0.1215, 0.34], ["La", "4a", 0, 0.128, 0.7231], ["Ga", "4a", 0, 0.4341, 0.5735], ["S", "4a", 0, 0.0409, 0.9701], ["S", "4a", 0, 0.2916, 0.3473], ["S", "4a", 0, 0.3194, 0.6642], ["S", "4a", 0, 0.3674, 0.0266], ["S", "4a", 0, 0.4982, 0.7475]], "relaxed_in": "r²SCAN", "starting_structure": "a calculated one from the Alexandria database"}, "ground_state": {"method": "r²SCAN", "program": "dft", "energy_above_hull_meV_per_atom": 42, "magnetic_order": "none"}, "notes_on_the_results": {"notes": ["By Löwdin's projections, Ga's p orbital along the axis of Vzz holds 0.57 electrons, and the two across it 0.58 each on average. These counts move charge from anions to cations, so they compare only between sites with like neighbours, and to about 0.03 electron. In our tests an imbalance of under 0.2 electron followed the gradient poorly.", "Where the asymmetry is near 1, Vzz's sign and axis say little."]}, "run_times": {"this_property": ["r²SCAN single point with electric field gradients (18 atoms, 120 k-points): 52 s on 4 vCPUs (AMD EPYC).", "r²SCAN single point (18 atoms, 120 k-points): 82 s on 4 vCPUs (AMD EPYC).", "Together these used 8.9 vCPU-minutes."]}}